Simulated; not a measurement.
{"reaction": "Zr(NMe2)3(OPh) → Zr(NMe2)3 + OPh", "what": "Loss of OPh from tris(dimethylamido)(phenoxo)zirconium as a radical, in the gas", "ligands": {"NMe2": "dimethylamido", "OPh": "phenoxo"}, "about": "Each species is calculated as one uncharged molecule in vacuum, in its lowest form found, whatever its form in a real solid, liquid or vapour. Molecules are chosen to fill series, and some have never been made.", "series": ["Loss of OPh from M(NMe2)3(OPh) as a radical, in the gas", "Loss of X from Zr(NMe2)3X as a radical, in the gas"], "method": {"program": "The DFT code, in Gaussian basis sets, with all electrons and scalar relativity (X2C).", "structures": "Shapes, conformers and spins were searched with the learned potential OrbMol-v2. The lowest few of each spin were then relaxed in PBE0-D3(BJ), which also gave the harmonic vibrations. That used x2c-TZVPPall on C and H, and the energies' basis on other atoms.", "energies": "Single points on those structures, each with a search for lower electronic states, in x2c-TZVPPall (quadruple zeta from K on) with added diffuse functions, and with no counterpoise correction. Open shells are unrestricted, and so is a singlet where that lowers it. Each species has the spin that is lowest in ωB97M-V, which is the main method. ωB97M(2) is a double hybrid. Its second-order term can fail badly for a partly filled d shell, above all in the first row.", "CCSD(T)": "On restricted Hartree–Fock orbitals, in x2c-TZVPPall, plus MP2's change on going to x2c-QZVPPall with added diffuse functions. Hf to Hg instead have cc-pwCVTZ-PP and cc-pwCVQZ-PP, with core potentials. The valence is correlated, with any shells just under it, and the rest is frozen. It isn't extrapolated to a complete basis.", "thermal_terms": "An ideal gas at 1 bar, of rigid rotors with PBE0-D3(BJ)'s unscaled harmonic vibrations. The entropy of modes under about 100 cm⁻¹ is damped by Grimme's formula. Only one conformer counts, so entropies and free energies of floppy molecules are rough. All the methods share these terms, and the spin–orbit shift.", "charges_and_bond_orders": "Intrinsic charges and spin populations come from the DFT code's own form of intrinsic atomic orbitals, and bond orders are Wiberg–Mayer indices in similar orbitals.", "spin_orbit_coupling": "Its shift is that of self-consistent two-component PBE0, in a triple-zeta basis with spin–orbit core potentials on heavy atoms. A light degenerate radical has its first-order lowering instead, and a free F, Cl or Br atom has its hydride's shift plus that lowering (an atom's from the DFT code's built-in PBE atom)."}, "check_against_measurements": "This reaction counts as unchecked, as the check had too few cases like it. On 30 measured transition metals' bond enthalpies (nearly all to F, Cl or methyl, and none of them to Zr or Hf), ωB97M-V is off by a mean of 18 kJ/mol (4.8%), and passes the marks that were set beforehand.", "check_of_the_search": "Of 139 random reactions that were searched again, with 2.5 times the effort and other random starts, 0 of 263 species and 2 of 32 saddles came out over 4 kJ/mol lower. The largest fall in a barrier was 41 kJ/mol (13%). The reaction enthalpies moved by a mean of 0.1 kJ/mol (0.04%). That leaves out 1 whose repeat hadn't ended.", "products_less_reactants": {"enthalpy_at_298_K_kJ_per_mol": {"ωB97M-V": 427.5, "PBE0-D3(BJ)": 410.3, "r²SCAN-D4": 403.8, "ωB97M(2)": 430.0, "CCSD(T)": 427.2}, "agreement": "The 5 values agree on its sign. They span 26 kJ/mol, or 6% of ωB97M-V's.", "its_parts_kJ_per_mol": {"ωB97M-V electronic energy": 435.9, "spin–orbit shift": -0.1, "PBE0-D3(BJ) zero-point energy": -6.8, "heating to 298 K": -1.5}, "PBE0-D3(BJ)_entropy_at_298_K_J_per_mol_K": 165, "ωB97M-V_Gibbs_energy_at_1_bar_kJ_per_mol": {"298 K": 378, "500 K": 341, "700 K": 304}, "D3(BJ)_dispersion's_part_of_PBE0's_value_kJ_per_mol": 17.8}, "the_broken_bond_in_PBE0-D3(BJ)": {"ligand": "OPh", "distances_Å": {"Zr–O": 1.984}, "bond_order": 0.78, "relaxed_force_constant_N_per_m": 270, "ligand's_intrinsic_charge_e": -0.49, "ligand's_Bader_charge_e": -0.73, "electronic_energy_to_part_the_unrelaxed_fragments_kJ_per_mol": 458, "their_relaxation_afterwards_kJ_per_mol": {"the rest": -21, "the ligand": -19}}, "ceilings_on_the_rate": {"method": "A rough ceiling, as no path was searched: the equilibrium constant, times the rate at which the two products would rejoin if every collision of hard spheres 5 Å across did so, and at most kT/h. A barrier to rejoining, a change of spin or the need to line up makes the real rate lower, perhaps by powers of ten. It's the forward rate alone, in the high-pressure limit, so a small molecule at a reactor's pressure can be far slower, and a surface far faster. The rates aren't checked against measurements, and an error of 10 kJ/mol changes one 8-fold at 300 °C. The methods share their entropies, whose error can be tenfold too, and isn't in the spread.", "200 °C": {"log10_of_the_rate_per_s": {"ωB97M-V": -28.5, "PBE0-D3(BJ)": -26.6, "r²SCAN-D4": -25.9, "ωB97M(2)": -28.8, "CCSD(T)": -28.5}, "spread_across_methods_in_powers_of_ten": 2.9, "in_ωB97M-V": {"set_by": "the products' parting", "ΔH_kJ_per_mol": 425, "log10_of_the_prefactor_of_exp(−ΔH/RT)_per_s": 18.4}}, "300 °C": {"log10_of_the_rate_per_s": {"ωB97M-V": -20.2, "PBE0-D3(BJ)": -18.6, "r²SCAN-D4": -18.0, "ωB97M(2)": -20.4, "CCSD(T)": -20.2}, "spread_across_methods_in_powers_of_ten": 2.4, "in_ωB97M-V": {"set_by": "the products' parting", "ΔH_kJ_per_mol": 424, "log10_of_the_prefactor_of_exp(−ΔH/RT)_per_s": 18.4}}, "400 °C": {"log10_of_the_rate_per_s": {"ωB97M-V": -14.4, "PBE0-D3(BJ)": -13.0, "r²SCAN-D4": -12.5, "ωB97M(2)": -14.5, "CCSD(T)": -14.3}, "spread_across_methods_in_powers_of_ten": 2.0, "in_ωB97M-V": {"set_by": "the products' parting", "ΔH_kJ_per_mol": 423, "log10_of_the_prefactor_of_exp(−ΔH/RT)_per_s": 18.4}}}, "species": [{"species": "Zr(NMe2)3(OPh)", "name": "tris(dimethylamido)(phenoxo)zirconium", "formula": "C12H23N3OZr", "spin": "singlet", "starts_relaxed": {"by the learned potential": 40, "by DFT, until clearly higher": 2}, "in_PBE0-D3(BJ)": {"bonds_to_the_centre": [{"ligand": "NMe2", "count": 3, "distances_Å": {"Zr–N": 2.033}, "bond_order": 0.99, "relaxed_force_constant_N_per_m": 295, "ligand's_intrinsic_charge_e": -0.31}, {"ligand": "OPh", "count": 1, "distances_Å": {"Zr–O": 1.984}, "bond_order": 0.78, "relaxed_force_constant_N_per_m": 270, "ligand's_intrinsic_charge_e": -0.49}], "angles_degrees": {"N–Zr–N": [107, 109], "N–Zr–O": [111]}, "centre's_charge_e": {"intrinsic": 1.43, "Bader": 2.44}, "dipole_moment_D": 1.96, "highest_filled_level_eV": -6.01, "orbital_gap_eV": 5.67, "zero_point_energy_kJ_per_mol": 887.5, "entropy_at_298_K_J_per_mol_K": 670, "strongest_harmonic_infrared_bands_[cm⁻¹,km/mol]": [[981, 372], [1336, 556], [1536, 316], [2969, 597], [3007, 244]], "atoms_Å": "Zr 0.000 0.000 0.000; C 1.350 -2.090 -1.990; N 0.978 -1.650 -0.672; C 1.488 -2.508 0.372; H 2.442 -2.140 -2.111; H 0.958 -1.405 -2.744; H 0.955 -3.092 -2.208; H 1.205 -2.133 1.364; H 1.093 -3.530 0.290; H 2.585 -2.572 0.356; C 0.783 1.962 -2.079; N -0.359 1.236 -1.580; C -1.585 1.606 -2.236; H 1.696 1.676 -1.542; H 0.668 3.049 -1.960; H 0.962 1.761 -3.145; H -1.546 1.396 -3.315; H -1.802 2.678 -2.124; H -2.425 1.047 -1.820; C -2.403 -1.908 0.884; N -1.783 -0.617 0.758; C -2.563 0.443 1.354; H -2.569 -2.180 1.936; H -3.382 -1.937 0.385; H -1.775 -2.676 0.430; H -2.050 1.409 1.263; H -3.543 0.554 0.868; H -2.739 0.276 2.425; C 2.414 2.251 2.814; C 2.748 2.666 4.092; C 2.074 2.168 5.198; C 1.055 1.244 5.010; C 0.713 0.822 3.736; C 1.390 1.323 2.623; O 1.069 0.925 1.393; H 2.935 2.635 1.946; H 3.546 3.387 4.225; H 2.339 2.495 6.195; H 0.520 0.847 5.864; H -0.083 0.101 3.582"}}, {"species": "Zr(NMe2)3", "name": "tris(dimethylamido)zirconium", "formula": "C6H18N3Zr", "spin": "doublet", "⟨S²⟩_in_ωB97M-V": 0.752, "starts_relaxed": {"by the learned potential": 32, "by DFT, until clearly higher": 1}, "in_PBE0-D3(BJ)": {"bonds_to_the_centre": [{"ligand": "NMe2", "count": 3, "distances_Å": {"Zr–N": 2.038}, "bond_order": 1.01, "relaxed_force_constant_N_per_m": 280, "ligand's_intrinsic_charge_e": -0.32}], "angles_degrees": {"N–Zr–N": [120]}, "centre's_charge_e": {"intrinsic": 0.97, "Bader": 1.82}, "centre's_intrinsic_spin_population": 1.06, "dipole_moment_D": 0.15, "highest_filled_level_eV": -3.89, "orbital_gap_eV": 3.01, "zero_point_energy_kJ_per_mol": 639.4, "entropy_at_298_K_J_per_mol_K": 526, "strongest_harmonic_infrared_bands_[cm⁻¹,km/mol]": [[549, 135], [982, 383], [1288, 153], [2968, 727], [3006, 228]], "atoms_Å": "Zr 0.000 0.000 0.000; C 1.768 2.464 -0.883; N 0.737 1.900 -0.054; C 0.171 2.877 0.843; H 2.158 1.722 -1.584; H 1.389 3.305 -1.481; H 2.613 2.841 -0.289; H 0.935 3.313 1.503; H -0.584 2.424 1.495; H -0.311 3.705 0.303; C -2.217 -1.719 1.071; N -1.838 -0.353 0.808; C -2.877 0.574 1.168; H -1.401 -2.409 0.830; H -3.095 -2.025 0.484; H -2.457 -1.877 2.132; H -3.108 0.536 2.243; H -2.591 1.600 0.924; H -3.810 0.362 0.627; C 2.380 -1.300 -1.291; N 0.989 -1.499 -0.965; C 0.509 -2.780 -1.409; H 2.557 -1.315 -2.376; H 3.017 -2.074 -0.840; H 2.740 -0.338 -0.911; H -0.555 -2.899 -1.192; H 0.632 -2.901 -2.495; H 1.046 -3.610 -0.926"}}, {"species": "OPh", "name": "phenoxyl radical", "formula": "C6H5O", "smiles": "[O]c1ccccc1", "spin": "doublet", "⟨S²⟩_in_ωB97M-V": 0.799}], "run_times": ["search over shapes, conformers and spins, with the learned potential OrbMol-v2, 3 runs (12 to 40 atoms): 22 to 678 s each on 4 vCPUs (AMD EPYC).", "PBE0-D3(BJ) relaxations and vibrations, in the DFT code, 2 runs (28 to 40 atoms): 262 to 950 s each on 16 vCPUs (AMD EPYC).", "single points in four functionals, with PBE0's charges and bond orders, in the DFT code, 2 runs (28 to 40 atoms): 202 to 456 s each on 16 vCPUs (AMD EPYC).", "PBE0-D3(BJ) relaxations and vibrations, in the DFT code (12 atoms): 124 s on 4 vCPUs (AMD EPYC).", "single points in four functionals, with PBE0's charges and bond orders, in the DFT code (12 atoms): 112 s on 4 vCPUs (AMD EPYC).", "PBE0 single points without and with spin–orbit coupling, in the DFT code (40 atoms): 51 s on 16 vCPUs (AMD EPYC).", "CCSD(T) in a triple-zeta basis, and MP2 in a quadruple-zeta one, in the DFT code, 2 runs (28 to 40 atoms): 113 to 165 s each on one H200.", "PBE0 single points without and with spin–orbit coupling, in the DFT code (28 atoms): 133 s on 8 vCPUs (AMD EPYC).", "PBE0 single points without and with spin–orbit coupling, in the DFT code (12 atoms): 41 s on 4 vCPUs (AMD EPYC).", "CCSD(T) in a triple-zeta basis, and MP2 in a quadruple-zeta one, in the DFT code (12 atoms): 214 s on 16 vCPUs (AMD EPYC).", "PBE0-D3(BJ) single points of the two unrelaxed fragments, in the DFT code (28 atoms): 29 s on 16 vCPUs (AMD EPYC)."]}